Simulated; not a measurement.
{"formula": "C20H22Br2N2O2", "space_group": "P-1", "property": "band gap", "method": {"name": "HSE06, without phonons or spin–orbit coupling, but for the values that name the coupling", "program": "dft", "known_error": ""}, "notes": ["Coordinates of k are in the reciprocal axes of the conventional cell."], "values": {"band_gap_eV": 3.23, "gap_type": "indirect", "valence_top_at": "zone-boundary point k = (0, 0.5, 0)", "conduction_bottom_at": "zone-boundary point k = (0.5, −0.5, 0)", "least_direct_gap_eV": 3.32, "least_direct_gap_at": "zone-boundary point k = (0.5, 0, 0)", "band_gap_with_spin_orbit_eV": 3.14}, "structure": {"cell": {"a": 7.362, "b": 8.013, "c": 9.119, "alpha": 109.45, "beta": 106.61, "gamma": 99.13}, "sites": [["C", "2i", 0.0676, 0.0251, 0.4562], ["C", "2i", 0.0949, 0.1778, 0.8401], ["C", "2i", 0.1089, 0.869, 0.7477], ["C", "2i", 0.1958, 0.2102, 1.0018], ["C", "2i", 0.2156, 0.8937, 0.9109], ["C", "2i", 0.2587, 0.0686, 0.0433], ["C", "2i", 0.2785, 0.7482, 0.9447], ["C", "2i", 0.3616, 0.0925, 0.2083], ["C", "2i", 0.3796, 0.7761, 0.1065], ["C", "2i", 0.4196, 0.9481, 0.238], ["H", "2i", 0.0394, 0.2786, 0.7993], ["H", "2i", 0.0688, 0.7384, 0.6423], ["H", "2i", 0.1553, 0.1694, 0.5218], ["H", "2i", 0.165, 0.9356, 0.4476], ["H", "2i", 0.2243, 0.3445, 0.0993], ["H", "2i", 0.2487, 0.6178, 0.8423], ["H", "2i", 0.3185, 0.4808, 0.589], ["H", "2i", 0.3965, 0.2253, 0.3098], ["H", "2i", 0.4314, 0.6671, 0.1344], ["H", "2i", 0.4996, 0.9669, 0.365], ["H", "2i", 0.5003, 0.4147, 0.6448], ["O", "2i", 0.3776, 0.4244, 0.6637], ["N", "2i", 0.051, 0.0065, 0.7157], ["Br", "2i", 0.2005, 0.5918, 0.387]], "relaxed_in": "r²SCAN+rVV10", "starting_structure": "a measured one from the Crystallography Open Database"}, "ground_state": {"method": "r²SCAN+rVV10", "program": "dft", "energy_above_hull_meV_per_atom": 168, "band_gap_eV": 2.42, "magnetic_order": "none"}, "notes_on_the_results": {"notes": ["The gap with spin–orbit coupling is HSE06's, less the 0.09 eV that the coupling takes from the gap in r²SCAN on this structure."]}, "run_times": {"this_property": ["HSE06 single point with band energies (48 atoms, 3×3×3 k-mesh, bands at 8 k-points): 42 s on 32 vCPUs (AMD EPYC).", "r²SCAN single point, 2 runs (48 atoms): 7 s (3×3×3 k-mesh) and 31 s (100 k-points) on 16 vCPUs (Intel Xeon).", "r²SCAN single point with band energies, 3 runs (48 atoms, 3×3×3 k-mesh): from 13 s (bands at 46 k-points) to 22 s (bands at 126 k-points) on 16 vCPUs, summing to 48 s.", "r²SCAN+SOC single point with band energies (48 atoms, 3×3×3 k-mesh, with a search for the band edges over many further k-points): 15 s on 16 vCPUs (AMD EPYC).", "Together these used 49 vCPU-minutes.", "Of these, the runs added for a study of the band edges with spin–orbit coupling (methods run: r²SCAN, r²SCAN+SOC) used 27 vCPU-minutes.", "A calculation may also rest on runs that weren't added for it."]}}